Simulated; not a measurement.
{"formula": "C6H6ClNO2", "space_group": "P2_1/m", "property": "effective masses", "method": {"name": "r²SCAN+rVV10 without spin–orbit coupling or phonons, as the bare bands' conductivity masses, averaged over each edge's carriers at 300 K", "program": "The DFT code and BoltzTraP2 26.3.1", "known_error": "We have no test on crystals of molecules, whose masses depend strongly on the functional, and whose real carriers often hop as small polarons."}, "notes": ["A carrier's mass is the harmonic mean over directions.", "The distance to the next band is the least at one k-point, among the states within 0.1 eV of the edge.", "Values are capped at 50 mₑ. A heavier mass is only rough, and the interpolation's noise can make it far too light.", "Coordinates of k are in the reciprocal axes of the conventional cell.", "The remaining notes are on the crystal's structure and ground state.", "In a crystal of molecules, the gap in r²SCAN+rVV10 was typically 35 to 45% narrower than by G₀W₀ in our tests."], "values": {"electron_mass_mₑ": 2.1, "electron_masses_by_direction_mₑ": {"at 16° from [10−1]": 1.3, "along b": 2.0, "at 18° from [101]": 6.3}, "electron_density_of_states_mass_mₑ": 2.3, "effective_density_of_conduction_states_at_300_K_per_cm3": 9e+19, "conduction_bottom_at": "zone-boundary point k = (0.5, 0, 0)", "distance_to_the_next_conduction_band_eV": 0.52, "hole_mass_mₑ": 2.8, "hole_masses_by_direction_mₑ": {"along b": 0.99, "at 2° from [10−1]": 16, "at 5° from [101]": "over 50"}, "hole_density_of_states_mass_mₑ": 8.1, "effective_density_of_valence_states_at_300_K_per_cm3": 5.8e+20, "valence_top_at": "Γ", "distance_to_the_next_valence_band_eV": 0.0}, "structure": {"cell": {"a": 7.116, "b": 6.402, "c": 7.456, "beta": 99.59}, "sites": [["C", "2e", 0.0273, 0.25, 0.2631], ["C", "2e", 0.6359, 0.25, 0.2161], ["C", "2e", 0.6415, 0.25, 0.552], ["C", "2e", 0.7387, 0.25, 0.3907], ["C", "2e", 0.9181, 0.25, 0.0917], ["C", "2e", 0.9373, 0.25, 0.4145], ["H", "2e", 0.1809, 0.25, 0.277], ["H", "2e", 0.3987, 0.25, 0.6308], ["H", "2e", 0.4822, 0.25, 0.183], ["H", "2e", 0.6495, 0.25, 0.9455], ["H", "2e", 0.9777, 0.25, 0.9671], ["H", "2e", 1.0186, 0.25, 0.5517], ["O", "2e", 0.4538, 0.25, 0.5121], ["O", "2e", 0.7314, 0.25, 0.7063], ["N", "2e", 0.7279, 0.25, 0.0746], ["Cl", "2e", 0.2933, 0.25, 0.8457]], "relaxed_in": "r²SCAN+rVV10", "starting_structure": "a measured one from the Crystallography Open Database"}, "ground_state": {"method": "r²SCAN+rVV10", "program": "dft", "energy_above_hull_meV_per_atom": 196, "magnetic_order": "none"}, "notes_on_the_results": {"notes": ["Holes, whose edge lies at Γ: 0.99 mₑ along b, 16.2 at 2° from [10−1] and 240 at 5° from [101], with a harmonic mean of 2.80. Their density-of-states mass, with all bands and valleys, is 8.13 mₑ. At the edge's own wavevector, the next band lies 0.09 eV lower. Among the states within 0.1 eV of the edge, that vertical distance falls to zero.", "The remaining notes are on the crystal's structure and ground state.", "Its volume ends 5% smaller than in the measured structure from which it began. The calculation leaves out thermal and zero-point expansion."]}, "run_times": {"this_property": ["r²SCAN+rVV10 single point with band energies, 6 runs (32 atoms, 30 k-points): from 5 s (bands at 1 k-point) to 18 s (bands at 320 k-points) on 16 vCPUs (AMD EPYC), summing to 78 s.", "BoltzTraP2, band interpolation and Boltzmann transport (32 atoms, 8 bands, 553 irreducible k-points): 6 s on 4 vCPUs (AMD EPYC).", "Together these used 21 vCPU-minutes."]}}